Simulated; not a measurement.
{"formula": "ScZr5Ru6", "space_group": "Cmmm", "property": "optical response and colour of a metal", "method": {"name": "r²SCAN", "program": "dft", "known_error": "In our tests on 21 metals, its reflectance near 633 nm missed the measured one by 4 percentage points in the median, but by 19 to 28 in copper, TiN and AuAl₂, and in an earlier test by 38 in VN."}, "notes": ["The spectrum is that of independent particles, without local fields or spin–orbit coupling. The free electrons' damping isn't calculated, but taken as 0.1 eV. The transitions between bands are smeared by 0.1 eV, and their lifetimes, which would smooth peaks and dips, are left out.", "A reflectance is a flat surface's at normal incidence, and the colour is that of its mirror reflection in daylight. They and ε are means over polarisations. The film is free-standing and has that mean ε, and the sunlight is AM1.5G. The sphere is far smaller than the wavelength, and a value for a range is a mean over photon energy. The dip is the lowest clear local minimum from 390 to 750 nm, and its place is only rough.", "The lowest plasmon is taken as the first energy at which ε₁ rises through zero with an ε₂ under 2, or under 5 if that zero is sharp. The strongest peak of energy loss can lie far higher. Over 8 eV ε₁ often grazes zero, so the plasmon can be many eV wide, and another zero could have counted. Its energy hasn't been tested against measurement."], "values": {"unscreened_plasma_energy_of_free_electrons_eV": 4.8, "polarisation_of_plasmon_and_onset": "none, as they are those of the mean ε", "lowest_plasmon_eV": 11.57, "interband_onset_eV": null, "reflectance_percent": {"450 nm": 47, "550 nm": 48, "633 nm": 55, "650 nm": 55}, "permittivity_at_633_nm": {"ε1": 3.4, "ε2": 24}, "dip_in_reflectance": {"wavelength_nm": 480, "reflectance_percent": 47}, "interband_ε2": {"0.5 eV": 17, "0.75 eV": 23, "1 eV": 21, "1.25 eV": 23, "1.5 eV": 26, "2 eV": 23, "3 eV": 20, "5 eV": 14}, "colour_CIELAB": {"L*": 76, "a*": 4, "b*": 2, "C*": 4}, "sunlight_absorbed_by_an_opaque_piece_percent": 46, "daylight_through_a_10_nm_film_percent": 23, "width_of_hyperbolic_range_eV": 0.0, "absorption_of_a_small_sphere_in_water_um2_per_um3": {"400 to 700 nm": 10, "700 to 1350 nm": 4.5}, "mean_interband_ε2_from_800_to_2500_nm": 22}, "structure": {"cell": {"a": 4.597, "b": 13.787, "c": 6.497}, "sites": [["Sc", "2a", 0, 0, 0], ["Zr", "2d", 0, 0, 0.5], ["Zr", "4i", 0, 0.3353, 0], ["Zr", "4j", 0, 0.3337, 0.5], ["Ru", "4l", 0, 0.5, 0.2519], ["Ru", "8n", 0, 0.1675, 0.2503]], "relaxed_in": "r²SCAN", "starting_structure": "a calculated one from the Alexandria database"}, "ground_state": {"method": "r²SCAN", "program": "dft", "energy_above_hull_meV_per_atom": 0, "magnetic_order": "none"}, "notes_on_the_results": {"notes": ["The mean ε₁ first rises through zero at 0.91 eV, but with an ε₂ of 23 that is too damped to count as a plasmon. The lowest zero that is sharp, or has little loss, is the plasmon at 11.57 eV.", "Up to 8 eV, the mean ε₂ of the transitions between bands has local peaks of 29 at 1.7 eV and 25 at 3.7 eV. It is already over 1 at 0.3 eV, the lowest energy that is looked at, so no onset is given. A clear window, in which it stays under 1 just above the plasmon, is looked for only where the plasmon lies under 5 eV.", "The absorption of a small sphere of it in water has no strong, clear peak between 0.5 and 5 eV, but rises to 39 μm² per μm³ by 5 eV. The sphere's plasmon needs ε₁ near −3.5 and a small ε₂."]}, "run_times": {"this_property": ["r²SCAN single point with independent-particle optics (12 atoms, 320 k-points, 80-point k-mesh for the optics, 207 bands, k·p interpolation between the k-points): 3.0 min on 4 vCPUs (AMD EPYC)."]}}